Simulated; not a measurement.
{"formula": "C13H14F3NO3", "space_group": "P2_1", "property": "spin–orbit splittings at the band edges", "method": {"name": "r²SCAN with spin–orbit coupling", "program": "dft", "known_error": "In our tests on 11 semiconductors with no atom heavier than tellurium, r²SCAN's split-off energies were typically 5% under the measured ones (in Carrier and Wei, arXiv:cond-mat/0403409), while its gaps are usually too narrow, and its spin splittings have had only one test against measurement (Sakano et al., arXiv:1205.3005)."}, "notes": ["The bands, and so the gap, were made self-consistent with spin–orbit coupling, with no atom moved.", "Coordinates of k are in the reciprocal axes of the conventional cell.", "The remaining notes are on the crystal's structure and ground state.", "In a crystal of molecules, the gap in r²SCAN+rVV10 was typically 35 to 45% narrower than by G₀W₀ in our tests."], "structure": {"cell": {"a": 7.852, "b": 6.255, "c": 13.234, "beta": 102.84}, "sites": [["C", "2a", 0.0159, 0, 0.3495], ["C", "2a", 0.028, 0.838, 0.8992], ["C", "2a", 0.0804, 0.6915, 0.8208], ["C", "2a", 0.077, 0.1415, 0.2696], ["C", "2a", 0.157, 0.9657, 0.4455], ["C", "2a", 0.2016, 0.1292, 0.5184], ["C", "2a", 0.2279, 0.0422, 0.2315], ["C", "2a", 0.2476, 0.7725, 0.4633], ["C", "2a", 0.3156, 0.4337, 0.8582], ["C", "2a", 0.3317, 0.0995, 0.6075], ["C", "2a", 0.3776, 0.7416, 0.5524], ["C", "2a", 0.3883, 0.2327, 0.9207], ["C", "2a", 0.4192, 0.9048, 0.6251], ["H", "2a", 0.0263, 0.345, 0.6858], ["H", "2a", 0.0651, 0.6088, 0.0842], ["H", "2a", 0.0979, 0.5748, 0.6298], ["H", "2a", 0.1035, 0.4294, 0.9255], ["H", "2a", 0.1185, 0.2957, 0.3061], ["H", "2a", 0.133, 0.2808, 0.5051], ["H", "2a", 0.1795, 0.7736, 0.7887], ["H", "2a", 0.191, 0.889, 0.1934], ["H", "2a", 0.2155, 0.6446, 0.4067], ["H", "2a", 0.2754, 0.1451, 0.1772], ["H", "2a", 0.3381, 0.0118, 0.2959], ["H", "2a", 0.3651, 0.2288, 0.663], ["H", "2a", 0.4458, 0.5897, 0.5644], ["H", "2a", 0.4814, 0.3799, 0.3047], ["O", "2a", 0.0461, 0.7971, 0.9916], ["O", "2a", 0.0422, 0.5181, 0.1413], ["O", "2a", 0.3988, 0.5106, 0.7999], ["N", "2a", 0.1616, 0.5025, 0.8733], ["F", "2a", 0.3057, 0.1869, 0.9968], ["F", "2a", 0.3726, 0.0619, 0.8577], ["F", "2a", 0.4419, 0.7566, 0.0363]], "relaxed_in": "r²SCAN+rVV10", "starting_structure": "a measured one from the Crystallography Open Database"}, "values": {"r²SCAN_gap_without_the_coupling_eV": 3.97, "r²SCAN_gap_with_the_coupling_eV": 3.97, "valence_top_at": "zone-boundary point k = (0.5, 0, −0.5)", "conduction_bottom_at": "zone-boundary point k = (0.5, 0, 0)", "valence_spin_splitting_meV": 0, "valence_spin_splitting_coefficient_α_eV_Å": "under 0.05", "conduction_spin_splitting_meV": 0, "conduction_spin_splitting_coefficient_α_eV_Å": "under 0.05"}, "ground_state": {"method": "r²SCAN+rVV10", "program": "dft", "energy_above_hull_meV_per_atom": 222, "magnetic_order": "none"}, "notes_on_the_results": {"notes": ["Without the coupling, neither edge is a threefold level that lies clear of the other bands, so no split-off energy is given.", "Spins at the valence edge: the band's two branches lie within 1 meV of each other. Near the zone-boundary point k = (0.5, 0, −0.5) they have no splitting that is linear in k, or one with a coefficient under 0.05 eV Å.", "Spins at the conduction edge: the band's two branches lie within 1 meV of each other. Near the zone-boundary point k = (0.5, 0, 0) they have no splitting that is linear in k, or one with a coefficient under 0.05 eV Å.", "The remaining notes are on the crystal's structure and ground state.", "Its volume ends 5% smaller than in the measured structure from which it began. The calculation leaves out thermal and zero-point expansion."]}, "run_times": {"this_property": ["r²SCAN single point, 2 runs (68 atoms): 7 s (18 k-points) and 16 s (60 k-points) on 16 vCPUs (AMD EPYC).", "r²SCAN single point with band energies, 2 runs (68 atoms, 18 k-points): 42 s (bands at 22 k-points) and 68 s (bands at 55 k-points) on 16 vCPUs (Intel Xeon).", "r²SCAN+SOC single point with band energies (68 atoms, 18 k-points, with a search for the band edges over many further k-points): 3.1 min on 16 vCPUs (Intel Xeon).", "Together these used 85 vCPU-minutes."]}}